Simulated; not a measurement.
{"formula": "HgCdO2", "space_group": "C2/m", "property": "vacancy", "of": {"defect": "O vacancy", "charge": 0}, "method": {"name": "r²SCAN supercell, relaxed in a fixed cell", "program": "dft", "known_error": "In 25 pure metals the vacancy's energy was 0.3 eV from the measured one on average and up to 1.1 eV off, and O's in twelve oxides 0.8 eV and up to 1.9; no alloy or metallic compound was checked, and of magnetic compounds only two oxides, whose O vacancies were 0.3 and 0.9 eV too high."}, "notes": ["It is in a supercell of 64 atoms that repeats every 10.5 Å.", "In the compound the chemical potential of O is at most its element's, and wherever it is lower, the vacancy costs less by as much.", "Only the neutral defect was calculated, though in a crystal with a gap a charged one may cost less.", "The values leave out spin–orbit coupling.", "The remaining notes are on the crystal's structure and ground state.", "The gap of an oxide of Zn, Cd, In or tetravalent Sn in r²SCAN is often half the real one."], "values": {"formation_energy_with_its_atom_put_in_its_element_eV": 1.82, "the_same_with_no_atom_moved_eV": 2.41, "element_as": "O₂ molecules", "change_of_net_moment_muB": 0.0}, "structure": {"cell": {"a": 6.036, "b": 3.473, "c": 6.241, "beta": 99.71}, "sites": [["Hg", "2a", 0, 0, 0], ["Cd", "2d", 0, 0.5, 0.5], ["O", "4i", 0.1336, 0, 0.3123]], "relaxed_in": "r²SCAN", "starting_structure": "a calculated one from the Materials Project"}, "ground_state": {"method": "r²SCAN", "program": "dft", "energy_above_hull_meV_per_atom": 0, "magnetic_order": "none"}, "notes_on_the_results": {"notes": ["Relaxing moves the nearest atoms: 1 Hg by 0.45 Å inwards; 3 Cd by 0.06 Å outwards on average.", "The crystal's gap in r²SCAN is 0.97 eV, and the vacancy leaves no level deep in it, and no free electrons or holes. Its filled levels lie up to about 0.1 eV above the valence band, so any electrons that it frees lie there or lower.", "A learned potential (PET-OMat) gave DFT its first guess, and found no other low minimum by pushing the atoms around this vacancy. From the undistorted crystal, DFT reached the same energy."]}, "run_times": {"this_property": ["The learned potential PET-OMat, relaxations of a supercell with a vacancy (63 atoms, 1 defect position): 31 s on 16 vCPUs (Intel Xeon).", "r²SCAN relaxation in a fixed cell, 3 runs (12 k-points): from 45 s (63 atoms, 7 steps) to 48 s (63 atoms, 5 steps) on 16 vCPUs (AMD EPYC), summing to 2.3 min.", "r²SCAN single point, 4 runs (63 atoms): from 37 s (12 k-points, spin-polarised) to 80 s (36 k-points) on 16 vCPUs (AMD EPYC), summing to 3.7 min.", "r²SCAN single point, 3 runs: from 4 s (4 atoms, 576 k-points) to 3.0 min (63 atoms, 12 k-points) on 4 vCPUs, summing to 3.2 min.", "r²SCAN single point (63 atoms, 12 k-points, spin-polarised): 4 s on one H100 GPU.", "Together these used 2.0 vCPU-hours and 4 s of an H100.", "Its runs, timed or not, include those on the perfect crystal, but not any shared ones behind its element's energy."]}}